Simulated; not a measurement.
{"material": "amorphous SiO₂/largely crystalline HfO₂ with an oxide layer of 50% Ba and 50% Te", "family": "dipole layers between amorphous silica and largely crystalline hafnia", "design": {"dopant": "Te", "codopant": "Ba", "share": 50}, "added_cations_1e14_per_cm2": {"Ba": 3.63, "Te": 3.63}, "method": "Learned potentials made this structure. NEP89 quenched the two films, and PET-MAD relaxed them, and then, with every mass set to 25 u, melted the middle of the stack at 5000 K, held it at 3200 K for 4.5 ps, cooled it to 1400 K in 9 ps and then to 100 K, and relaxed it. r²SCAN at 500 eV (PAW, Γ point, dipole correction) then relaxed it for up to 12 steps, towards 0.12 eV/Å. Atoms tagged 0 stayed where the potentials put them, and those tagged 2 moved as one body. The undoped stacks' and crystalline oxides' values were calculated beforehand in the DFT code, with the same PAW files. A threshold shift is the vacuum step of a blank, which is the same stack with a layer of HfO₂, less this stack's.", "check_against_measurements": "This method missed its check: for six elements, differences between mean shifts were 0.32 V off, where 0.25 was allowed and predicting no change gives 0.44. That supports a large change's direction, and not its size. The other quantities are unchecked. No measured shift was compared for Ba. No measured shift was compared for Te.", "limits": "There is no silicon channel, gate metal or fixed charge, and the layer was put at the interface by hand. The potentials have no explicit long-range electrostatics. PET-MAD's energies favour large dipoles more than r²SCAN's do, so it probably exaggerates differences between layers. The slab's free faces can set its gap. The melt's height is fixed by an assumed volume for each oxide, which the added thickness mostly repeats.", "note": "This is one small glass. Its step scatters from glass to glass by 0.6 to 1.2 V, depending on the layer, so only the mean of many is a prediction. A state's shares are as the DFT code divides it among the atoms, and another division would give other shares.", "zero_of_the_shifts": "The blank only adds HfO₂ to HfO₂, which should shift nothing, yet its vacuum step lies 0.26 ± 0.05 V from that of the stack with no layer, for an unknown cause. So the zero of these shifts is unsure by about that much, and those from the blank were mostly more negative than the measured ones.", "threshold_shift_of_all_cells_V": {"mean": -1.042, "standard_error": 0.08, "cells": 127, "mean_from_the_stack_with_no_layer": -0.766}, "r2SCAN": {"vacuum_step_hafnia_less_silica_eV": 0.712, "slab_gap_eV": 3.314, "highest_filled_state_shares": {"Si": 0.0, "O": 0.95, "Hf": 0.05, "Ba": 0.0, "Te": 0.0}, "lowest_empty_state_shares": {"Si": 0.04, "O": 0.46, "Hf": 0.02, "Ba": 0.02, "Te": 0.45}, "threshold_shift_V": -2.338, "largest_force_left_eV_per_angstrom": 0.083, "dopants": {"Ba": {"effective_coordination_number": 6.34, "oxygen_bond_angstrom": 2.783, "share_of_its_oxygens_on_Si": 0.65, "share_of_its_oxygens_on_Hf": 0.38}, "Te": {"effective_coordination_number": 3.21, "oxygen_bond_angstrom": 1.921, "share_of_its_oxygens_on_Si": 0.15, "share_of_its_oxygens_on_Hf": 0.77}}, "Si_O_Si_bridges": 43, "oxygens_on_one_Si": 11, "O_O_bonds": 0}, "structure_from_the_learned_potentials": {"cell_angstrom": [10.5, 10.5, 30.0], "elements": "Si Si O O Si O O Si O Si Si Si O O O O Si Si O O O O Si O O O O O Si O Si O O O O O Si O Si O Si O O O O O O O O O Si O Si Si Si Si O Si O O O O O Si Si O O O O O O Si O O O O O O Hf O O O O O Hf O O Hf O Hf O O Hf O O O Hf Hf O Hf Hf O O Hf O O O O Hf Hf O Hf Hf Hf O O O O Hf O O O O O O O Hf O Hf Hf O O Hf O O O O Hf Hf Hf O Hf O O O O Ba Ba Te O O Te O Ba Ba O O O Te O Te O O O", "tags": "10011110111001011101001010100101101010011100011111101000111000010011101011221221211222222111112112122221121222212121111222111111212221212121112211111111111111111111", "positions_angstrom": [[7.708, 4.021, 12.604], [10.06, 7.42, 6.368], [2.42, 7.739, 7.507], [3.728, 7.606, 9.639], [1.378, 1.234, 17.693], [0.783, 3.688, 9.445], [7.043, 7.728, 11.772], [6.4, 3.985, 6.915], [5.941, 0.054, 10.892], [2.578, 1.402, 12.055], [9.148, 1.469, 11.527], [7.18, 6.887, 6.062], [9.618, 8.591, 7.42], [4.072, 0.99, 12.503], [2.889, 2.609, 8.431], [0.477, 9.478, 9.953], [0.934, 3.387, 11.068], [7.335, 5.033, 9.59], [6.654, 5.325, 5.972], [0.513, 4.65, 11.906], [2.307, 5.9, 5.711], [6.117, 7.909, 5.331], [5.694, 7.573, 12.678], [0.992, 3.598, 6.905], [4.003, 4.774, 9.991], [8.722, 7.001, 5.502], [6.134, 7.99, 17.161], [6.251, 1.048, 8.479], [8.091, 9.01, 7.785], [6.174, 3.346, 12.968], [3.432, 8.661, 8.357], [2.321, 0.574, 10.666], [1.204, 8.868, 12.453], [0.709, 1.144, 8.352], [7.292, 4.073, 10.881], [4.889, 4.062, 7.484], [8.346, 6.815, 11.473], [2.571, 5.163, 8.185], [4.986, 8.916, 5.956], [4.712, 6.591, 11.78], [1.526, 0.1, 9.364], [9.602, 7.833, 11.479], [0.806, 8.001, 5.464], [0.138, 6.085, 7.129], [6.625, 2.439, 6.334], [6.127, 0.386, 17.204], [8.132, 1.391, 10.281], [8.319, 5.61, 12.565], [9.447, 10.442, 12.036], [8.53, 6.127, 9.969], [4.643, 6.29, 10.194], [2.778, 10.134, 8.35], [10.465, 9.246, 11.57], [1.266, 2.675, 8.24], [3.678, 4.028, 8.551], [6.469, 0.862, 6.854], [6.063, 6.084, 9.476], [5.385, 0.083, 12.41], [6.442, 0.62, 13.516], [7.447, 4.266, 8.114], [7.717, 10.283, 6.798], [4.834, 8.659, 7.563], [3.55, 8.438, 5.27], [7.011, 0.375, 9.749], [1.484, 5.181, 6.959], [7.299, 7.582, 7.548], [2.442, 2.951, 11.532], [7.776, 9.503, 9.284], [8.668, 2.592, 12.587], [5.354, 0.035, 5.929], [4.994, 9.044, 12.787], [2.321, 7.546, 5.892], [8.631, 8.126, 18.665], [6.629, 9.574, 19.752], [3.652, 4.308, 24.679], [6.098, 7.803, 24.727], [7.967, 0.82, 21.061], [6.417, 6.051, 22.915], [7.534, 0.803, 23.195], [2.321, 4.238, 21.038], [3.697, 6.048, 22.718], [5.514, 1.942, 20.107], [2.471, 7.913, 21.043], [8.951, 9.55, 22.718], [7.535, 4.302, 23.201], [8.905, 7.803, 24.676], [3.651, 0.804, 24.67], [2.286, 7.8, 23.196], [6.093, 0.798, 24.72], [1.234, 4.198, 19.221], [8.11, 9.381, 15.882], [10.147, 4.184, 20.451], [8.819, 9.338, 20.499], [0.053, 5.481, 17.97], [8.899, 0.805, 24.671], [2.28, 5.946, 19.021], [3.982, 3.388, 16.838], [10.199, 6.05, 24.304], [7.966, 4.044, 14.407], [2.286, 4.302, 23.201], [4.951, 9.548, 24.298], [6.416, 2.553, 22.912], [1.171, 9.551, 22.917], [6.505, 4.041, 19.553], [5.732, 3.319, 17.821], [6.096, 4.298, 24.73], [8.814, 0.163, 18.71], [8.945, 2.556, 22.718], [4.948, 6.049, 24.306], [2.283, 0.803, 23.199], [3.696, 2.559, 22.72], [9.014, 6.067, 20.599], [7.538, 7.8, 23.2], [3.728, 2.585, 20.6], [1.167, 6.05, 22.909], [10.489, 0.17, 20.623], [5.068, 5.199, 16.188], [7.586, 7.592, 21.052], [9.479, 2.103, 20.474], [8.903, 4.308, 24.676], [3.699, 9.548, 22.714], [1.166, 2.551, 22.909], [2.589, 0.882, 21.072], [3.335, 7.496, 15.376], [3.043, 3.207, 18.757], [10.115, 7.747, 20.795], [9.577, 9.326, 17.34], [7.474, 5.756, 18.956], [10.198, 9.55, 24.306], [3.497, 6.14, 20.613], [0.848, 7.798, 24.726], [0.842, 0.803, 24.728], [4.948, 2.551, 24.305], [4.835, 7.072, 19.631], [0.846, 4.299, 24.726], [7.68, 4.466, 21.167], [3.655, 7.802, 24.669], [1.704, 9.685, 20.268], [10.197, 2.551, 24.303], [6.585, 7.675, 19.148], [4.817, 4.454, 20.548], [6.866, 0.904, 19.045], [6.422, 9.549, 22.907], [8.945, 6.053, 22.718], [4.774, 2.497, 15.182], [0.347, 0.339, 16.754], [7.769, 6.041, 16.011], [1.045, 6.493, 10.22], [6.228, 9.452, 15.985], [8.045, 2.642, 19.195], [0.085, 2.003, 11.072], [1.228, 6.931, 17.414], [5.913, 6.961, 14.141], [1.962, 9.586, 14.706], [0.693, 3.213, 14.577], [0.499, 2.281, 18.711], [0.86, 8.512, 18.482], [2.27, 2.046, 16.587], [6.58, 2.38, 14.585], [2.619, 4.657, 15.785], [3.947, 5.844, 14.803], [10.304, 7.69, 16.242], [1.63, 1.239, 13.328], [2.235, 0.205, 18.6]]}, "structure_after_r2SCAN": {"cell_angstrom": [10.5, 10.5, 30.0], "elements": "Si Si O O Si O O Si O Si Si Si O O O O Si Si O O O O Si O O O O O Si O Si O O O O O Si O Si O Si O O O O O O O O O Si O Si Si Si Si O Si O O O O O Si Si O O O O O O Si O O O O O O Hf O O O O O Hf O O Hf O Hf O O Hf O O O Hf Hf O Hf Hf O O Hf O O O O Hf Hf O Hf Hf Hf O O O O Hf O O O O O O O Hf O Hf Hf O O Hf O O O O Hf Hf Hf O Hf O O O O Ba Ba Te O O Te O Ba Ba O O O Te O Te O O O", "tags": "10011110111001011101001010100101101010011100011111101000111000010011101011221221211222222111112112122221121222212121111222111111212221212121112211111111111111111111", "positions_angstrom": [[7.636, 3.98, 12.646], [10.06, 7.42, 6.368], [2.42, 7.739, 7.507], [3.746, 7.614, 9.617], [0.894, 1.085, 17.404], [0.762, 3.679, 9.437], [7.016, 7.713, 11.655], [6.4, 3.985, 6.915], [6.217, 0.26, 10.985], [2.584, 1.439, 12.008], [9.142, 1.471, 11.41], [7.18, 6.887, 6.062], [9.618, 8.591, 7.42], [4.129, 1.092, 12.304], [2.889, 2.609, 8.431], [0.448, 9.466, 9.894], [0.936, 3.408, 11.057], [7.304, 4.998, 9.598], [6.654, 5.325, 5.972], [0.494, 4.654, 11.909], [2.307, 5.9, 5.711], [6.117, 7.909, 5.331], [5.679, 7.62, 12.581], [0.992, 3.598, 6.905], [4.006, 4.774, 9.983], [8.722, 7.001, 5.502], [5.635, 7.821, 16.854], [6.251, 1.048, 8.479], [8.091, 9.01, 7.785], [6.032, 3.48, 13.054], [3.432, 8.661, 8.357], [2.29, 0.58, 10.638], [1.155, 8.825, 12.359], [0.709, 1.144, 8.352], [7.154, 4.052, 10.885], [4.889, 4.062, 7.484], [8.314, 6.775, 11.429], [2.571, 5.163, 8.185], [4.986, 8.916, 5.956], [4.677, 6.62, 11.728], [1.513, 0.089, 9.348], [9.562, 7.807, 11.413], [0.806, 8.001, 5.464], [0.138, 6.085, 7.129], [6.625, 2.439, 6.334], [5.704, 0.204, 16.817], [8.348, 1.423, 10.004], [8.239, 5.589, 12.527], [9.382, 10.432, 11.92], [8.516, 6.059, 9.948], [4.656, 6.287, 10.155], [2.778, 10.134, 8.35], [10.404, 9.229, 11.496], [1.266, 2.675, 8.24], [3.678, 4.028, 8.551], [6.469, 0.862, 6.854], [6.054, 6.076, 9.415], [5.426, 0.188, 12.379], [6.322, 0.728, 13.639], [7.447, 4.266, 8.114], [7.717, 10.283, 6.798], [4.834, 8.659, 7.563], [3.55, 8.438, 5.27], [7.124, 0.434, 9.7], [1.484, 5.181, 6.959], [7.299, 7.582, 7.548], [2.452, 2.98, 11.46], [7.768, 9.494, 9.276], [8.488, 2.507, 12.43], [5.354, 0.035, 5.929], [5.034, 9.128, 12.606], [2.321, 7.546, 5.892], [8.124, 7.964, 18.306], [6.128, 9.432, 19.393], [3.126, 4.16, 24.347], [5.571, 7.655, 24.395], [7.448, 0.687, 20.712], [5.891, 5.903, 22.583], [7.008, 0.655, 22.863], [1.794, 4.098, 20.691], [3.17, 5.9, 22.387], [4.982, 1.77, 19.779], [1.971, 7.767, 20.713], [8.425, 9.402, 22.386], [7.008, 4.154, 22.869], [8.379, 7.655, 24.344], [3.125, 0.656, 24.338], [1.759, 7.652, 22.865], [5.566, 0.65, 24.388], [0.711, 4.065, 18.865], [7.652, 9.131, 15.563], [9.617, 4.085, 20.052], [8.286, 9.202, 20.175], [-0.281, 5.253, 17.37], [8.372, 0.657, 24.339], [1.673, 5.871, 18.75], [3.514, 3.224, 16.569], [9.673, 5.902, 23.972], [8.087, 3.938, 14.312], [1.76, 4.154, 22.869], [4.424, 9.401, 23.966], [5.89, 2.405, 22.581], [0.645, 9.403, 22.585], [6.003, 3.904, 19.237], [5.259, 3.05, 17.496], [5.57, 4.15, 24.398], [8.303, 0.018, 18.356], [8.418, 2.408, 22.387], [4.422, 5.901, 23.974], [1.756, 0.655, 22.867], [3.169, 2.411, 22.388], [8.49, 5.936, 20.31], [7.011, 7.652, 22.868], [3.217, 2.437, 20.289], [0.64, 5.902, 22.578], [9.96, 0.029, 20.278], [4.781, 4.978, 15.876], [7.055, 7.449, 20.716], [8.944, 1.964, 20.158], [8.377, 4.16, 24.344], [3.172, 9.4, 22.382], [0.639, 2.403, 22.577], [2.056, 0.743, 20.734], [3.096, 7.38, 15.095], [2.548, 3.112, 18.428], [9.591, 7.609, 20.458], [9.098, 9.189, 17.028], [6.979, 5.61, 18.644], [9.672, 9.402, 23.974], [2.975, 5.99, 20.295], [0.321, 7.651, 24.394], [0.315, 0.655, 24.396], [4.421, 2.403, 23.974], [4.312, 6.867, 19.251], [0.32, 4.151, 24.395], [7.162, 4.284, 20.833], [3.128, 7.654, 24.337], [1.183, 9.539, 19.97], [9.67, 2.404, 23.972], [6.061, 7.533, 18.825], [4.304, 4.292, 20.217], [6.347, 0.773, 18.685], [5.895, 9.402, 22.575], [8.418, 5.905, 22.386], [4.292, 2.295, 14.902], [-0.123, 0.217, 16.433], [7.609, 5.98, 15.854], [1.2, 6.563, 10.457], [5.773, 9.222, 15.643], [7.536, 2.494, 18.856], [0.11, 2.028, 11.152], [0.834, 6.836, 17.092], [5.855, 7.071, 14.056], [1.799, 9.62, 14.701], [0.227, 3.159, 14.455], [0.012, 2.13, 18.39], [0.35, 8.367, 18.184], [1.819, 1.895, 16.31], [6.156, 2.435, 14.657], [2.298, 4.604, 15.473], [3.652, 5.714, 14.553], [9.931, 7.584, 15.91], [1.658, 1.212, 13.272], [1.762, 0.037, 18.274]]}, "run_times": ["melt and quench of 2 cells with the learned potential PET-MAD, 64 runs (164 atoms): 2,436 to 5,922 s each on 4 vCPUs (AMD EPYC, Intel Xeon).", "r²SCAN relaxation, 127 runs (164 atoms): 134 to 1,048 s each on 16 vCPUs (AMD EPYC, Intel Xeon).", "HSE06 single point, 4 runs (164 atoms): 400 to 877 s each on 16 vCPUs (AMD EPYC, Intel Xeon)."]}